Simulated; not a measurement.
{"formula": "EuRe2O8", "space_group": "P-3m1", "property": "magnetic ground state among collinear orders", "method": {"name": "r²SCAN+rVV10", "program": "dft", "known_error": "On compounds whose moments are Eu's in our tests, it told rightly whether a magnet has a net moment or is an antiferromagnet in 40 of 65, gave a net moment to 25 of the 51 antiferromagnets, and gave moments to all 6 that have no magnetic order. Its competing phases and elements may have used any of our builds. Put on one zero, their energies agreed within 0.13 meV per atom in nine of ten, but about one magnetic run in fifty ended in another state."}, "notes": ["The moments are spins alone, and a site's is that within a sphere whose radius is about 0.4 of its atom's shortest bond.", "The values with spin–orbit coupling rest on a further run, with no atom moved and the spins started along c. All the others leave it out.", "r²SCAN can make the volume of a compound of divalent Eu 5% too small.", "r²SCAN puts europium's filled 4f states too high, so the real gap may be much wider than r²SCAN's."], "caution": "Some of these results are doubtful; see the notes after them.", "values": {"magnetic_order": "ferromagnetic", "kind_of_order_is_decided_in_this_method": false, "net_moment_μB_per_formula_unit": 7.0, "magnetisation_T": 0.47, "site_moments_μB": {"Eu": 6.54, "Re": 0.05}, "with_spin_orbit": {"sizes_of_spin_moments_μB": {"Eu": 6.5}, "net_spin_moment_μB_per_formula_unit": 6.97}, "without_it_on_the_same_k_points": {"sizes_of_spin_moments_μB": {"Eu": 6.54}, "net_spin_moment_μB_per_formula_unit": 7.0}, "list_of_orders": [{"order": "parallel spins", "energy_meV_per_magnetic_atom": 0}, {"order": "spins opposed in all of the Eu–Eu pairs at 4.83 Å and none at 6.47 Å", "energy_meV_per_magnetic_atom": 1.1}, {"order": "spins opposed in none of the Eu–Eu pairs at 4.83 Å and 2/3 at 6.47 Å", "energy_meV_per_magnetic_atom": 4.3}, {"order": "spins opposed in all of the Eu–Eu pairs at 4.83 Å and 2/3 at 6.47 Å", "energy_meV_per_magnetic_atom": 4.6}]}, "structure": {"cell": {"a": 6.465, "c": 4.835}, "sites": [["Eu", "1a", 0, 0, 0], ["Re", "2d", "1/3", "2/3", 0.3632], ["O", "2d", "1/3", "2/3", 0.7175], ["O", "6i", 0.1852, 0.8148, 0.2552]], "relaxed_in": "r²SCAN+rVV10", "starting_structure": "a calculated one from the Alexandria database"}, "ground_state": {"method": "r²SCAN+rVV10", "program": "dft", "energy_above_hull_meV_per_atom": 2}, "notes_on_the_results": {"notes": ["By their coarse meshes of k-points, the list's energies can be several meV off.", "The crystal's relaxation moved far from the starting structure.", "The magnetic order is undecided, since the lowest states are too close to rank with confidence. One of them has opposed spins and no net moment, and the values are for another.", "This is the lowest state found from 13 collinear starts. The list's distances and energies, per Eu, are from rougher runs with fewer k-points, on the structure relaxed from parallel spins. With the full k-points, and relaxed only where that promised a gain, the best other state lies 1.1 meV per Eu higher."]}}